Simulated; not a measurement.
{"formula": "Ti5MoGa2", "space_group": "P-4m2", "property": "relaxed structure and formation energy", "method": {"name": "r²SCAN", "program": "dft", "known_error": "On alloys and other crystals with few anions or none in our tests, it missed measured formation enthalpies by 0.05 eV per atom and volumes by 1.5% on average. Its competing phases and elements may have used any of our builds. Put on one zero, their energies agreed within 0.13 meV per atom in nine of ten, but about one magnetic run in fifty ended in another state."}, "notes": ["A learned potential took the relaxation's first steps, and DFT finished it. No distortion of lower symmetry was looked for, except any that an order of spins or orbitals brings, so the crystal may be unstable against one.", "The hull is built from a list of measured and predicted phases of these elements, in the same method. Most of those were relaxed by a learned potential and then loosely by DFT, which in a few left the potential's cell as it was.", "In our tests the cohesive energies of 22 transition metals missed by 0.4 eV per atom on average, and a compound carries its elements' errors in proportion.", "The states at the Fermi level are averaged over about 0.1 eV.", "A label such as Ti1 counts that element's sites, in the structure's order.", "The formation energy is relative to ω-Ti (lower in r²SCAN than its usual form), bcc Mo and α-Ga.", "Our list of phases has no other structure of this formula, so none was compared."], "caution": "Some of these results are doubtful; see the notes after them.", "structure": {"cell": {"a": 5.043, "c": 5.004}, "sites": [["Ti", "1a", 0, 0, 0], ["Ti", "4k", 0.2495, 0.5, 0.2591], ["Mo", "1d", 0, 0, 0.5], ["Ga", "2g", 0, 0.5, 0.7502]], "relaxed_in": "r²SCAN", "before_relaxation": {"source": "a calculated one from the Open Quantum Materials Database", "space_group": "P-4m2", "cell": {"a": 5.033, "c": 5.02}, "sites": [["Ti", "1a", 0, 0, 0], ["Ti", "4k", 0.2501, 0.5, 0.2595], ["Mo", "1d", 0, 0, 0.5], ["Ga", "2g", 0, 0.5, 0.753]]}}, "values": {"formation_energy_eV_per_atom": -0.328, "energy_above_hull_meV_per_atom": 58, "cohesive_energy_eV_per_atom": 4.67, "band_gap_eV": 0.0, "states_at_fermi_level_per_eV_per_atom": 0.93, "unenhanced_sommerfeld_coefficient_mJ_per_K2_per_mol_of_atoms": 2.2, "density_g_per_cm3": 6.19, "volume_Å3_per_atom": 15.91, "magnetic_order": "ferromagnetic", "kind_of_order_is_decided_in_this_method": true, "net_moment_μB_per_formula_unit": 2.16, "dimensions_of_bonding": 3, "is_polar": false, "nearest_neighbours_Å": {"Ti–Mo": 2.5, "Ti–Ti": 2.52, "Ti–Ga": 2.76}, "neighbours": {"Ti1": "2 Mo at 2.50 Å (180° apart), 4 Ga at 2.81 Å and 8 Ti at 3.10 Å", "Ti2": "8 Ti (2 at 2.52 to 2.53 and 6 at 3.00 to 3.15 Å), 4 Ga (1 at 2.76, 2 at 2.82 and 1 at 2.84 Å) and 2 Mo at 3.07 Å", "Mo": "10 Ti (2 at 2.50 and 8 at 3.07 Å, the nearest two 180° apart) and 4 Ga at 2.82 Å", "Ga": "10 Ti at 2.76 to 2.84 Å and 2 Mo at 2.82 Å [icosahedron]"}, "lowest_mixture_of_other_formulas": [{"formula": "Ti3Ga", "space_group": "P6_3/mmc", "share_of_atoms": 0.5, "formation_energy_eV_per_atom": -0.346, "structure_is_from": "the Materials Project"}, {"formula": "Ti2MoGa", "space_group": "Cmcm", "share_of_atoms": 0.5, "formation_energy_eV_per_atom": -0.426, "structure_is_from": "our own calculations"}], "energy_above_that_mixture_meV_per_atom": 58}, "notes_on_the_results": {"notes": ["DFT often gives a metal weak moments that the real one lacks, so this one's may not be real."]}, "run_times": {"relaxation_and_ground_state": ["The learned potential PET-MAD, first guess at the structure, which DFT may not use (8 atoms): 16 s on 4 vCPUs (AMD EPYC).", "r²SCAN single point, 9 runs (8 atoms): from 14 s (360 k-points, light settings) to 65 s (768 k-points, spin-polarised) on 4 vCPUs (AMD EPYC), summing to 5.5 min.", "r²SCAN single point, 5 runs (spin-polarised): from 16 s (16 atoms, 196 k-points, light settings) to 42 s (16 atoms, 384 k-points) on 16 vCPUs (AMD EPYC), summing to 2.1 min.", "r²SCAN relaxation, 2 runs (spin-polarised): 18 s (8 atoms, 288 k-points, 6 steps) and 46 s (16 atoms, 384 k-points, 4 steps) on 16 vCPUs (AMD EPYC).", "r²SCAN single point, 5 runs (16 atoms, spin-polarised, light settings): from 27 s (192 k-points) to 3.5 min (180 k-points) on 16 vCPUs (AMD EPYC), summing to 9.1 min.", "r²SCAN single point with band energies (8 atoms, 768 k-points, bands at 165 k-points, spin-polarised): 28 s on 16 vCPUs (AMD EPYC).", "Together these used 3.8 vCPU-hours."]}}